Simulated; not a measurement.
{"formula": "BaNiAl4", "space_group": "Pmma", "property": "Bader charges", "method": {"name": "r²SCAN, with Bader's analysis of the density", "program": "our DFT code", "known_error": "In our tests on over 100 crystals, our DFT code's and VASP's mean charges of an element differed by 0.01 e in the median, and by about 0.3 e at most, in perchlorates, where our DFT code's match a calculation with all the electrons."}, "notes": ["Sites are numbered by element in the order of the structure's list, and are given only where an element's atoms differ by 0.05 e or more.", "A Bader charge is not an oxidation state: in a salt it's usually smaller, and in an alloy it also counts how the atoms share the space.", "Our own script averages the atoms' charges, and gives any maximum of the density on a bond between two like atoms of a non-metal or metalloid to those atoms.", "Electrons between the atoms, as in an electride, count as an atom's unless the density has a maximum there."], "structure": {"cell": {"a": 7.771, "b": 4.002, "c": 8.016}, "sites": [["Ba", "2e", 0.25, 0, 0.4144], ["Ni", "2e", 0.25, 0, 0.8484], ["Al", "2a", 0, 0, 0], ["Al", "2f", 0.25, 0.5, 0.0567], ["Al", "4j", 0.0745, 0.5, 0.761]], "relaxed_in": "r²SCAN", "starting_structure": "a calculated one from the Alexandria database"}, "values": {"mean_charges_e": {"Ba": 1.12, "Ni": -3.92, "Al": 0.7}, "charges_of_unlike_sites_e": {"Al1": 1.38, "Al2": 0.49, "Al3": 0.46}, "mean_basin_volumes_Å3": {"Ba": 28.4, "Ni": 30.9, "Al": 16.3}}, "ground_state": {"method": "r²SCAN", "program": "our DFT code", "energy_above_hull_meV_per_atom": 24, "magnetic_order": "none"}, "run_times": {"this_property": ["Our DFT code, r²SCAN single point with Bader charges (12 atoms, 360 k-points): 19 s on 16 vCPUs (AMD EPYC)."]}}